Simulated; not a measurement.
{"formula": "CeAu2Si2", "space_group": "I4/mmm", "property": "electric field gradients and quadrupole couplings", "method": {"name": "r²SCAN", "program": "dft", "known_error": "In our tests on 74 crystals, none a known magnet or with a U, 83 quadrupole couplings lay typically 10% from the measured ones, but small ones can be far off, and in four salts with nearly degenerate d orbitals Fe's Mössbauer splittings were mostly 1.6 to 3 times too large."}, "notes": ["The gradients are for atoms at rest. Vzz is the tensor's principal value of largest size. A coupling is the size of eQVzz/h, for the isotope's tabulated quadrupole moment Q (Stone, IAEA, INDC(NDS)-0833, 2021). The gradients are calculated with harder PAW data than usual, which can change the gradients at elements other than Au by about a tenth.", "Spin–orbit coupling is left out, which can move the gradients at and beside Ce and Au. In our tests it moved some heavy elements' by next to nothing, and Bi's in Bi₂Se₃ by over half.", "The gradients are those of the magnetic state, whose order, uneven filling of the orbitals or slight distortion can give a site a gradient or an asymmetry that the structure's symmetry forbids. Where it makes a site's atoms differ, the largest is given. An NQR line leaves out the hyperfine field of that order, which would split it.", "The remaining notes are on the crystal's structure and ground state.", "A real form can lie above another if it is made at high pressure or temperature. DFT can also misrank two forms, as r²SCAN puts rutile above anatase, and hcp Co above bcc.", "r²SCAN leaves the 4f electron of trivalent Ce at the Fermi level, which can make an insulator a metal. A partly filled 4f shell has several states in r²SCAN, and a calculation can end in one that is up to 0.1 eV per atom above the lowest.", "r²SCAN can give a metal moments that are too large, or that the real one lacks, and can choose the wrong order."], "caution": "Some of these results are doubtful; see the notes after them.", "structure": {"cell": {"a": 4.334, "c": 10.183}, "sites": [["Ce", "2a", 0, 0, 0], ["Au", "4d", 0, 0.5, 0.25], ["Si", "4e", 0, 0, 0.3855]], "relaxed_in": "r²SCAN", "starting_structure": "a measured one from the Crystallography Open Database"}, "values": {"sites": {"Ce": {"Vzz_1e21_V_per_m2": null}, "Si": {"Vzz_1e21_V_per_m2": 0.78, "asymmetry": 0.39}}}, "ground_state": {"method": "r²SCAN", "program": "dft", "energy_above_hull_meV_per_atom": 15, "magnetic_order": "antiferromagnetic", "kind_of_order_is_decided_in_this_method": false}, "notes_on_the_results": {"notes": ["In 10²¹ V/m², Vzz comes out as −9.82 (asymmetry 0.03) at Ce. That isn't given as a value, since the f shell may be partly filled, and this calculation can't be relied on for which of its orbitals are filled.", "By Löwdin's projections, Au's d orbitals hold 9.57 electrons, and dxy + dx²−y² − (dxz + dyz)/2 − dz² is +0.03, with z along the axis of Vzz. These counts move charge from anions to cations, so they compare only between sites with like neighbours, and to about 0.03 electron. A positive imbalance makes Vzz more positive, but uneven p orbitals, which aren't counted, often outweigh it.", "At Si, a coarser mesh of k-points may change the gradient by up to a quarter, or by 0.04 × 10²¹ V/m² where it is small.", "The remaining notes are on the crystal's structure and ground state.", "The crystal lies 15 meV per atom above another structure of this formula, one from the Materials Project in space group I4/mmm, which starts out like this one and relaxes to a lower minimum.", "In its magnetic order, a distortion strains the crystal by up to 0.4%, which is averaged out in the structure that is given."]}, "run_times": {"this_property": ["r²SCAN single point with electric field gradients, 2 runs (10 atoms, spin-polarised, 800 eV cutoff): 2.8 min (1,024 k-points) and 5.4 min (2,048 k-points) on 16 vCPUs (AMD EPYC).", "r²SCAN single point (10 atoms, 480 k-points, spin-polarised): 79 s on 16 vCPUs (AMD EPYC).", "Together these used 2.5 vCPU-hours."]}}